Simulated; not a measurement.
{"formula": "Er2PoS2", "space_group": "Immm", "property": "effective masses", "method": {"name": "r²SCAN+rVV10 without spin–orbit coupling or phonons, as the bare bands' conductivity masses, averaged over each edge's carriers at 300 K", "program": "Our DFT code and BoltzTraP2 26.3.1", "known_error": "Without spin–orbit coupling, masses in compounds of Tl, Pb, Bi, Po or At can be far off, and in our tests on two lead chalcogenides were about four times the measured ones or more."}, "notes": ["A carrier's mass is the harmonic mean over directions.", "The distance to the next band is the least at one k-point, among the states within 0.1 eV of the edge.", "Spin–orbit coupling on its heavy atoms can change the masses markedly.", "Real 4f levels, which are left out, can lie within the gap, and then take the place of a band edge.", "Coordinates of k are in the reciprocal axes of the conventional cell.", "The remaining notes are on the crystal's structure and ground state.", "Nearly all the compounds of Po from which the hull is built are copies of like elements' compounds, so a missing competing phase is likelier than usual.", "Er is calculated as trivalent, with its 4f electrons held in the core, so their moment and levels are left out. Its PAW file is pslibrary's, regenerated with an added f projector that was set by agreement with VASP.", "Without spin–orbit coupling, the gap in r²SCAN+rVV10 of a compound of Pb, Bi or Po can be far wider than the real one, as it is in PbTe and Bi₂Te₃.", "With spin–orbit coupling a gap in r²SCAN+rVV10 is usually too narrow, so it needn't be nearer the real one than the gap without.", "The ground state's values with spin–orbit coupling are our DFT code's without it, plus the changes that VASP finds in r²SCAN, since our DFT code can't add it with our PAW files that hold 4f electrons in the core."], "caution": "The crystal's structure or ground state is in some doubt; see the notes after the results.", "values": {"electron_mass_mₑ": 0.64, "electron_masses_by_direction_mₑ": {"along c": 0.44, "along a": 0.75, "along b": 0.92}, "electron_density_of_states_mass_mₑ": 1.2, "effective_density_of_conduction_states_at_300_K_per_cm3": 3.3e+19, "conduction_bottom_at": "near k = (0.27, 0, 1)", "distance_to_the_next_conduction_band_eV": 0.44, "hole_mass_mₑ": 0.35, "hole_masses_by_direction_mₑ": {"along a": 0.14, "along c": 0.88, "along b": 1.7}, "hole_density_of_states_mass_mₑ": 0.56, "effective_density_of_valence_states_at_300_K_per_cm3": 1.1e+19, "valence_top_at": "Γ", "distance_to_the_next_valence_band_eV": 0.45}, "structure": {"cell": {"a": 4.165, "b": 5.28, "c": 13.438}, "sites": [["Er", "4i", 0, 0, 0.1697], ["Po", "2b", 0, 0.5, 0.5], ["S", "4j", 0.5, 0, 0.2972]], "relaxed_in": "r²SCAN+rVV10", "starting_structure": "a guess, made by putting other elements into another crystal's structure, with its cell estimated from like compounds, by learned potentials and a fit to DFT's volumes"}, "ground_state": {"method": "r²SCAN+rVV10", "program": "our DFT code", "energy_above_hull_meV_per_atom": 19, "magnetic_order_without_4f_moments": "none"}, "notes_on_the_results": {"notes": ["The remaining notes are on the crystal's structure and ground state.", "The ground state's band edges weren't searched for again with spin–orbit coupling, so its gap with that may be too wide."]}, "run_times": {"this_property": ["Our DFT code, r²SCAN+rVV10 single point with band energies, 2 runs (5 atoms, 72 k-points): 13 s (bands at 1 k-point) and 24 s (bands at 65 k-points) on 4 vCPUs (Intel Xeon).", "Our DFT code, r²SCAN+rVV10 single point with band energies, 5 runs (5 atoms, 72 k-points): from 4 s (bands at 263 k-points) to 10 s (bands at 246 k-points) on 16 vCPUs, summing to 32 s.", "BoltzTraP2, band interpolation and Boltzmann transport (5 atoms, 3 bands, 787 irreducible k-points): 30 s on 4 vCPUs (AMD EPYC).", "Together these used 13 vCPU-minutes."]}}